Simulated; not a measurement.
{"formula": "La2IrPtZn", "space_group": "P4/nmm", "property": "optical response and colour of a metal", "method": {"name": "r²SCAN", "program": "dft", "known_error": "In our tests on 21 metals, its reflectance near 633 nm missed the measured one by 4 percentage points in the median, but by 19 to 28 in copper, TiN and AuAl₂, and in an earlier test by 38 in VN."}, "notes": ["The spectrum is that of independent particles, without local fields or spin–orbit coupling. The free electrons' damping isn't calculated, but taken as 0.1 eV. The transitions between bands are smeared by 0.1 eV, and their lifetimes, which would smooth peaks and dips, are left out.", "A reflectance is a flat surface's at normal incidence, and the colour is that of its mirror reflection in daylight. They and ε are means over polarisations. The film is free-standing and has that mean ε, and the sunlight is AM1.5G. The sphere is far smaller than the wavelength, and a value for a range is a mean over photon energy. The dip is the lowest clear local minimum from 390 to 750 nm, and its place is only rough.", "r²SCAN misplaces the f levels of La, so the transitions from or to them are unreliable.", "The lowest plasmon is taken as the first energy at which ε₁ rises through zero with an ε₂ under 2, or under 5 if that zero is sharp. The strongest peak of energy loss can lie far higher. Over 8 eV ε₁ often grazes zero, so the plasmon can be many eV wide, and another zero could have counted. Its energy hasn't been tested against measurement."], "values": {"unscreened_plasma_energy_of_free_electrons_eV": 3.28, "least_unscreened_plasma_energy_over_polarisations_eV": 1.94, "polarisation_of_plasmon_and_onset": "across c", "lowest_plasmon_eV": 11.56, "interband_onset_eV": null, "reflectance_percent": {"450 nm": 50, "550 nm": 50, "633 nm": 56, "650 nm": 56}, "permittivity_at_633_nm": {"ε1": 0.19, "ε2": 23}, "dip_in_reflectance": {"wavelength_nm": 420, "reflectance_percent": 49}, "interband_ε2": {"0.5 eV": 56, "0.75 eV": 41, "1 eV": 29, "1.25 eV": 25, "1.5 eV": 25, "2 eV": 22, "3 eV": 15, "5 eV": 7.4}, "colour_CIELAB": {"L*": 77, "a*": 3, "b*": 2, "C*": 4}, "sunlight_absorbed_by_an_opaque_piece_percent": 44, "daylight_through_a_10_nm_film_percent": 24, "width_of_hyperbolic_range_eV": 0.0, "absorption_of_a_small_sphere_in_water_um2_per_um3": {"400 to 700 nm": 14, "700 to 1350 nm": 5.1}, "mean_interband_ε2_from_800_to_2500_nm": 32}, "structure": {"origin_choice": 2, "cell": {"a": 4.181, "c": 13.645}, "sites": [["La", "2c", 0.25, 0.25, 0.1898], ["La", "2c", 0.25, 0.25, 0.6091], ["Ir", "2c", 0.25, 0.25, 0.3885], ["Pt", "2c", 0.25, 0.25, 0.8823], ["Zn", "2a", 0.75, 0.25, 0]], "relaxed_in": "r²SCAN", "starting_structure": "a calculated one from the Alexandria database"}, "ground_state": {"method": "r²SCAN", "program": "dft", "energy_above_hull_meV_per_atom": 68, "magnetic_order": "none"}, "notes_on_the_results": {"notes": ["The free electrons' plasma energy is 3.28 eV (3.8 across c and 1.9 along c). The plasmon is given for light polarised across c, where the crystal conducts best. That polarisation's ε₁ first rises through zero at 1.30 eV, but with an ε₂ of 22 that is too damped to count as a plasmon. The lowest zero that is sharp, or has little loss, is the plasmon at 11.56 eV.", "For light polarised across c, the ε₂ of the transitions between bands is already over 1 at 0.3 eV, the lowest energy that is looked at, so no onset is given. A clear window, in which it stays under 1 just above the plasmon, is looked for only where the plasmon lies under 5 eV.", "At 633 nm, by axis, ε is −1.8 + 21i across c and 4.2 + 25i along c.", "The absorption of a small sphere of it in water has no strong, clear peak between 0.5 and 5 eV, but rises to 72 μm² per μm³ by 5 eV. The sphere's plasmon needs ε₁ near −3.5 and a small ε₂.", "From 2.60 eV to 3.78 eV, ε₁ is negative for one polarisation and positive for another, and that is the widest of several such stretches. But to count as hyperbolic it has to be larger in size than ε₂ in both, and no such range is 0.05 eV wide. Within that stretch it comes nearest at 3.12 eV, where ε is −3.1 + 15i across c and 3.0 + 15i along c."]}, "run_times": {"this_property": ["r²SCAN single point with independent-particle optics (10 atoms, 256 k-points, 128-point k-mesh for the optics, 207 bands, k·p interpolation between the k-points): 2.8 min on 4 vCPUs (AMD EPYC)."]}}